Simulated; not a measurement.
{"formula": "LaRh2Sb2", "space_group": "P4/nmm", "property": "orbital make-up of the electronic states", "method": {"name": "r²SCAN, with Löwdin's projections of the states", "program": "our DFT code", "known_error": "In our tests on 61 crystals, our DFT code and VASP agreed within 0.05 eV on a centre and 1 point on a share nine times in ten, but another choice of orbitals often changes a share by 10 to 60% of itself, and typically moves a centre by 0.1 eV, or by 0.3 for an early metal's d and 0.7 for a metal's p."}, "notes": ["Our DFT code projects the states on free atoms' orbitals, made orthogonal by Löwdin's method, and our own script averages over energy, so counts and shares are approximate.", "A shell's centre is the mean energy of the middle 80% of its filled states, over all its element's atoms, and its marks are the means around their 10% and 90% points. Its count includes its share of the bonds, so a formally empty shell has one too.", "Energies are from the Fermi level, and states are counted down to −12 eV, or −17 for La 5d, Sb 5s and Sb 5p. A shell may have gaps between its marks, so its centre is a mean and needn't be a level. Weight in a distant band can pull a mark far out, and the centre too.", "Densities of states are of both spins, and are converged to about 5%, except beside narrow peaks and in dips. Those at the Fermi level are averaged over about 0.1 eV, so beside a steep edge they take in its tail.", "The rest of the states lies in shells that aren't named, such as most elements' outer s, or in no orbital, as between the atoms. Most metals' empty p shells aren't projected on, so their neighbours' counts and shares take in part of that weight.", "The d shell of La is wide enough to take in part of the neighbours' states, so its weight in the filled states and at the Fermi level can be too high.", "The f shell of La is empty in the free atom, so its count is mixed in from other states, and its weight in the filled states and at the Fermi level depends much on the projection.", "These states are calculated without spin–orbit coupling, which would split Sb 5p.", "The remaining notes are on the crystal's structure and ground state.", "The magnetic orders were compared without spin–orbit coupling, which is strong on Rh, and can change which is lowest."], "caution": "The crystal's structure or ground state is in some doubt; see the notes after the results.", "structure": {"origin_choice": 2, "cell": {"a": 4.568, "c": 10.447}, "sites": [["La", "2c", 0.25, 0.25, 0.2473], ["Rh", "2a", 0.75, 0.25, 0], ["Rh", "2c", 0.25, 0.25, 0.6207], ["Sb", "2b", 0.75, 0.25, 0.5], ["Sb", "2c", 0.25, 0.25, 0.8692]], "relaxed_in": "r²SCAN", "starting_structure": "a calculated one, made by putting other elements into a structure from the Materials Project or the Crystallography Open Database and relaxing it with the learned potential PET-OMat"}, "values": {"filled_shells": {"La 5d": {"electrons_per_atom": 2.2, "centre_eV": -2.45, "lower_mark_eV": null, "upper_mark_eV": -0.3}, "La 4f": {"electrons_per_atom": 0.2, "centre_eV": -1.77, "lower_mark_eV": -4.9, "upper_mark_eV": -0.2}, "Rh 4d": {"electrons_per_atom": 8.5, "centre_eV": -2.7, "lower_mark_eV": -4.7, "upper_mark_eV": -1.2}, "Sb 5s": {"electrons_per_atom": 1.5, "centre_eV": -10.2, "lower_mark_eV": -11.4, "upper_mark_eV": -5.8}, "Sb 5p": {"electrons_per_atom": 3.3, "centre_eV": -3.83, "lower_mark_eV": -5.8, "upper_mark_eV": -0.9}}, "states_at_the_fermi_level_per_eV_per_atom": 0.58, "mean_states_per_eV_per_atom_in_ranges_from_the_fermi_level": {"−1.5 to 0 eV": 0.64, "−0.3 to 0 eV": 0.56, "0 to 0.3 eV": 0.55, "0 to 1.5 eV": 0.45}, "shares_at_the_fermi_level_percent": {"Rh 4d": 40, "La 5d": 25, "Sb 5p": 22, "Sb 5s": 5, "La 4f": 4, "the rest": 6}, "states_at_the_fermi_level_per_eV_per_atom_of_its_element": {"La 5d": 0.71, "La 4f": 0.11, "Rh 4d": 0.58, "Sb 5s": 0.065, "Sb 5p": 0.32}}, "ground_state": {"method": "r²SCAN", "program": "our DFT code", "energy_above_hull_meV_per_atom": 0, "magnetic_order": "antiferromagnetic", "kind_of_order_is_decided_in_this_method": false}, "notes_on_the_results": {"notes": ["Part of La 5d lies far down, among the s bands, which pull its lower mark down to −7.6 eV, so that isn't given as a value.", "Within 1.5 eV of the Fermi level the density of states, per eV and atom and averaged over about 0.1 eV, is highest (0.91) at the lower end of that range. Within 1.5 eV of the Fermi level it is lowest (0.34) at +0.85 eV.", "The remaining notes are on the crystal's structure and ground state.", "The magnetic order is undecided, since the lowest states are too close to rank with confidence. DFT often gives a metal weak moments that the real one lacks, so this one's may not be real."]}, "run_times": {"this_property": ["Our DFT code, r²SCAN single point with density of states (20 atoms, 192 k-points, 900-point k-mesh for the density of states, spin-polarised): 94 s on 16 vCPUs (AMD EPYC)."]}}